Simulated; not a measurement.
{"formula": "NbNiB", "space_group": "C2/m", "property": "plasma frequency and Fermi velocity", "method": {"name": "r²SCAN", "program": "The DFT code and BoltzTraP2 26.3.1", "known_error": "In our tests on 28 metals, its plasma frequencies missed the measured ones by 13% in the median and were mostly too high, most of all in the magnets Fe and FeSn, at 1.7 and 2.6 times the measured."}, "notes": ["BoltzTraP2 interpolated the bands from 852 irreducible k-points. The sums over the Fermi surface are at 300 K, without spin–orbit coupling. The plasma frequency is Drude's, unscreened. All electrons are taken to have one mean free path λ, which isn't calculated. Correlations that make electrons heavier are left out."], "caution": "The crystal's structure or ground state is in some doubt; see the notes after the results.", "structure": {"cell": {"a": 8.519, "b": 3.299, "c": 5.877, "beta": 127.02}, "sites": [["Nb", "4i", 0.0712, 0, 0.3208], ["Ni", "4i", 0.3137, 0, 0.9124], ["B", "4i", 0.3718, 0, 0.3422]], "relaxed_in": "r²SCAN", "starting_structure": "a calculated one from the Alexandria database"}, "values": {"plasma_frequency_eV": 3.93, "rms_fermi_velocity_1e5_m_per_s": 4.06, "resistivity_times_mean_free_path_1e-16_ohm_m2": 13.8, "lowest_plasma_frequency_eV": 3.33, "highest_plasma_frequency_eV": 4.25, "resistivity_times_mean_free_path_along_best_axis_1e-16_ohm_m2": 12.5, "resistivity_times_mean_free_path_along_worst_axis_1e-16_ohm_m2": 16.9}, "ground_state": {"method": "r²SCAN", "program": "dft", "energy_above_hull_meV_per_atom": 26, "magnetic_order": "none"}, "notes_on_the_results": {"notes": ["The plasma frequency is 4.25 eV at 19° from the normal to the ab plane, 4.14 along b and 3.33 at 19° from a, with a root mean square of 3.93. On their own k-mesh, these sums have 0.39 states per eV and atom at the Fermi level.", "The resistivity times λ is 12.5 × 10⁻¹⁶ Ω m² at 16° from [101], 12.8 along b and 16.9 at 9° from [10−1], with a harmonic mean of 13.8.", "The remaining notes are on the crystal's structure and ground state.", "The crystal lies 26 meV per atom above another structure of this formula, one from our own calculations in space group Pnma."]}, "run_times": {"this_property": ["r²SCAN single point with band energies, 2 runs (6 atoms, 672 k-points): 19 s (bands at 320 k-points) and 21 s (bands at 295 k-points) on 4 vCPUs (Intel Xeon).", "r²SCAN single point with band energies (6 atoms, 672 k-points, bands at 852 k-points): 4 s on 16 vCPUs (AMD EPYC).", "BoltzTraP2, band interpolation and Boltzmann transport, 2 runs (6 atoms, 5 bands): 4 s (295 irreducible k-points) and 5 s (852 irreducible k-points) on 4 vCPUs (Intel Xeon).", "Together these used 4.3 vCPU-minutes."]}}